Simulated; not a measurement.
{"formula": "Pd2TiIn", "space_group": "Fm-3m", "property": "relaxed structure and ground state", "method": {"name": "vdW-DF-cx", "program": "VASP 6.6.1", "in_general": "The crystal is relaxed with density functional theory in VASP, a plane-wave PAW code, using vdW-DF-cx, a nonlocal van der Waals functional, with spin. DFT starts from a learned potential's guess (PET-MAD or PET-OMat) where that lies near the starting structure, and from the starting structure too where the guess goes far. A few collinear magnetic orders are tried wherever a moment survives, and the relaxation keeps the starting symmetry unless such an order lowers it. All this is at 0 K, for perfectly ordered crystals, without zero-point energy, spin–orbit coupling or a Hubbard U. VASP gives the energies, forces and stresses, and our own optimiser moves the atoms and the cell, with the stress corrected for the finite cutoff."}, "structure": {"cell": {"a": 6.37}, "sites": [["Pd", "8c", 0.25, 0.25, 0.25], ["Ti", "4a", 0, 0, 0], ["In", "4b", 0.5, 0.5, 0.5]], "relaxed_in": "vdW-DF-cx", "starting_structure": "a calculated one from the Materials Cloud three-dimensional crystals database, as copied in the data set Massive Atomic Diversity", "before_relaxation": {"space_group": "Fm-3m", "cell": {"a": 6.359}, "sites": [["Pd", "8c", 0.25, 0.25, 0.25], ["Ti", "4a", 0, 0, 0], ["In", "4b", 0.5, 0.5, 0.5]]}}, "values": {"volume_Å3_per_atom": 16.16, "density_g_per_cm3": 9.65, "formation_energy_eV_per_atom": -0.599, "band_gap_eV": 0.0, "magnetic_order": "none"}, "notes_on_the_results": {"notes": ["Relaxed Pd₂TiIn: space group Fm-3m, 4 atoms in the primitive cell, 16.16 Å³ per atom, 9.65 g/cm³", "Neighbours: Pd has 4 In at 2.76 Å, 4 Ti at 2.76 Å and 6 Pd at 3.19 Å. Ti has 8 Pd at 2.76 Å and 6 In at 3.19 Å. In has 8 Pd at 2.76 Å and 6 Ti at 3.19 Å.", "Formation energy: −0.599 eV per atom, from fcc Pd (space group Fm-3m), ω-Ti (space group P6/mmm; vdW-DF-cx puts this form 14 meV per atom lower than hcp Ti) and tetragonal In (space group I4/mmm).", "Magnetism: no moments. No lower state came from starting with parallel or opposed spins.", "Band gap (vdW-DF-cx): none, so it is a metal. The density of states at the Fermi level, averaged over about 0.1 eV, is 0.89 per eV per atom."]}, "run_times": {"this_calculation": ["VASP, vdW-DF-cx single point, 10 runs (light settings): from 22 s (4 atoms, 432 k-points) to 2.5 min (8 atoms, 256 k-points, spin-polarised) on 16 vCPUs, summing to 11 min.", "The learned potential PET-OMat, finite-difference Hessian to precondition DFT's relaxation, 2 runs (4 atoms): 7 s each on 4 vCPUs (Intel Xeon).", "VASP, vdW-DF-cx relaxation, 2 runs (4 atoms, 3 steps): 75 s (7×7×7 k-mesh) and 2.5 min (12×12×12 k-mesh) on 16 vCPUs (AMD EPYC).", "VASP, vdW-DF-cx single point with band energies (4 atoms, 9×9×9 k-mesh, bands at 72 k-points): 62 s on 16 vCPUs (AMD EPYC).", "Together these used 4.4 vCPU-hours."]}}